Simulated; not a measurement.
{"formula": "C13H9NO3", "space_group": "P-1", "property": "band gap", "method": {"name": "HSE06, without phonons or spin–orbit coupling, but for the values that name the coupling", "program": "dft", "known_error": ""}, "notes": ["Coordinates of k are in the reciprocal axes of the conventional cell."], "structure": {"cell": {"a": 6.222, "b": 6.802, "c": 12.019, "alpha": 89.56, "beta": 88.01, "gamma": 79.16}, "sites": [["C", "2i", 0.0381, 0.3199, 0.2193], ["C", "2i", 0.0282, 0.2302, 0.5827], ["C", "2i", 0.0426, 0.7909, 0.3062], ["C", "2i", 0.1061, 0.134, 0.7741], ["C", "2i", 0.1133, 0.6827, 0.6091], ["C", "2i", 0.1352, 0.7003, 0.4982], ["C", "2i", 0.2539, 0.1827, 0.5558], ["C", "2i", 0.291, 0.5563, 0.8927], ["C", "2i", 0.2907, 0.611, 0.6849], ["C", "2i", 0.2878, 0.8788, 0.0166], ["C", "2i", 0.2906, 0.7305, 0.9623], ["C", "2i", 0.3278, 0.0796, 0.7453], ["C", "2i", 0.4005, 0.1072, 0.6365], ["H", "2i", 0.0492, 0.1174, 0.8593], ["H", "2i", 0.2154, 0.7462, 0.2838], ["H", "2i", 0.211, 0.4467, 0.9366], ["H", "2i", 0.3029, 0.6541, 0.4668], ["H", "2i", 0.3134, 0.2094, 0.4725], ["H", "2i", 0.2807, 1.0142, 0.0625], ["H", "2i", 0.4432, 0.0159, 0.8073], ["H", "2i", 0.4586, 0.4839, 0.8697], ["H", "2i", 0.4263, 0.9308, 0.385], ["O", "2i", 0.0812, 0.276, 0.3285], ["O", "2i", 0.1764, 0.298, 0.1456], ["O", "2i", 0.486, 0.5605, 0.6664], ["N", "2i", 0.1829, 0.6112, 0.7884]], "relaxed_in": "r²SCAN+rVV10", "starting_structure": "a measured one from the Crystallography Open Database"}, "values": {"band_gap_eV": 3.22, "gap_type": "direct", "valence_top_at": "zone-boundary point k = (0, 0, 0.5)", "conduction_bottom_at": "zone-boundary point k = (0, 0, 0.5)", "least_direct_gap_eV": 3.22, "band_gap_with_spin_orbit_eV": 3.22}, "ground_state": {"method": "r²SCAN+rVV10", "program": "dft", "energy_above_hull_meV_per_atom": 307, "band_gap_eV": 2.53, "magnetic_order": "none"}, "notes_on_the_results": {"notes": ["The valence bands are as high at Γ, to within 0.01 eV.", "Spin–orbit coupling doesn't change the gap in r²SCAN on this structure, and so is taken not to change HSE06's.", "The remaining notes are on the crystal's structure and ground state.", "Its volume ends 9% smaller than in the measured structure from which it began. The calculation leaves out thermal and zero-point expansion."]}, "run_times": {"this_property": ["HSE06 single point with band energies (52 atoms, 24 k-points, bands at 4 k-points): 26 s on 32 vCPUs (AMD EPYC).", "r²SCAN single point, 2 runs (52 atoms): 7 s (24 k-points) and 15 s (80 k-points) on 16 vCPUs.", "r²SCAN single point with band energies, 2 runs (52 atoms, 24 k-points): 9 s (bands at 15 k-points) and 18 s (bands at 81 k-points) on 16 vCPUs (AMD EPYC).", "r²SCAN+SOC single point with band energies (52 atoms, 24 k-points, with a search for the band edges over many further k-points): 22 s on 16 vCPUs (AMD EPYC).", "Together these used 33 vCPU-minutes.", "Of these, the runs added for a study of the band edges with spin–orbit coupling (methods run: r²SCAN, r²SCAN+SOC) used 19 vCPU-minutes.", "A calculation may also rest on runs that weren't added for it."]}}